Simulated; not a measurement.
{"formula": "Cs2KMn3Cl9", "space_group": "R3m", "property": "electric field gradients and quadrupole couplings", "method": {"name": "r²SCAN+U+rVV10 (U = 1.7 eV on Mn)", "program": "dft", "known_error": "In our tests on 74 crystals, none a known magnet or with a U, 83 quadrupole couplings lay typically 10% from the measured ones, but small ones can be far off, and in four salts with nearly degenerate d orbitals Fe's Mössbauer splittings were mostly 1.6 to 3 times too large."}, "notes": ["The gradients are for atoms at rest. Vzz is the tensor's principal value of largest size. A coupling is the size of eQVzz/h, for the isotope's tabulated quadrupole moment Q (Stone, IAEA, INDC(NDS)-0833, 2021). A site's number counts its element's sites in the structure's order.", "The gradients are those of the magnetic state, whose order, uneven filling of the orbitals or slight distortion can give a site a gradient or an asymmetry that the structure's symmetry forbids. Where it makes a site's atoms differ, the largest is given. An NQR line leaves out the hyperfine field of that order, which would split it.", "The remaining notes are on the crystal's structure and ground state.", "In our tests on five chlorides and bromides, the gap in r²SCAN with a U was up to 1.5 eV too narrow.", "r²SCAN+U+rVV10 can choose the wrong magnetic order, or give one to a crystal that really has none."], "structure": {"cell": {"a": 7.159, "c": 27.101}, "sites": [["Cs", "3a", 0, 0, 0], ["Cs", "3a", 0, 0, 0.2202], ["K", "3a", 0, 0, 0.4452], ["Mn", "3a", 0, 0, 0.6057], ["Mn", "3a", 0, 0, 0.7201], ["Mn", "3a", 0, 0, 0.8347], ["Cl", "9b", 0.1617, 0.8383, 0.7769], ["Cl", "9b", 0.1649, 0.8351, 0.5521], ["Cl", "9b", 0.1715, 0.8285, 0.3301]], "relaxed_in": "r²SCAN+U+rVV10 (U = 1.7 eV on Mn)", "starting_structure": "a calculated one, made by putting other elements into a structure from the Materials Project or the Crystallography Open Database and relaxing it with the learned potential PET-OMat"}, "values": {"sites": {"Cs1": {"Vzz_1e21_V_per_m2": 2.86, "asymmetry": 0.0, "isotope": "133Cs", "quadrupole_coupling_size_MHz": 0.237, "highest_NQR_line_MHz": 0.051}, "Cs2": {"Vzz_1e21_V_per_m2": 1.61, "asymmetry": 0.0, "isotope": "133Cs", "quadrupole_coupling_size_MHz": 0.134, "highest_NQR_line_MHz": 0.029}, "K": {"Vzz_1e21_V_per_m2": 0.29, "asymmetry": 0.0, "isotope": "39K", "quadrupole_coupling_size_MHz": 0.416, "highest_NQR_line_MHz": 0.208}, "Mn1": {"Vzz_1e21_V_per_m2": -0.29, "asymmetry": 0.0, "isotope": "55Mn", "quadrupole_coupling_size_MHz": 2.32, "highest_NQR_line_MHz": 0.697}, "Mn2": {"Vzz_1e21_V_per_m2": -0.47, "asymmetry": 0.0, "isotope": "55Mn", "quadrupole_coupling_size_MHz": 3.73, "highest_NQR_line_MHz": 1.12}, "Mn3": {"Vzz_1e21_V_per_m2": 0.0}, "Cl1": {"Vzz_1e21_V_per_m2": -4.72, "asymmetry": 0.5, "Vzz_axis": "at right angles to c", "isotope": "35Cl", "quadrupole_coupling_size_MHz": 9.32, "highest_NQR_line_MHz": 4.85}, "Cl2": {"Vzz_1e21_V_per_m2": 9.61, "asymmetry": 0.06, "Vzz_axis": "towards a neighbouring Mn", "isotope": "35Cl", "quadrupole_coupling_size_MHz": 19.0, "highest_NQR_line_MHz": 9.49}, "Cl3": {"Vzz_1e21_V_per_m2": -5.75, "asymmetry": 0.37, "Vzz_axis": "at right angles to c", "isotope": "35Cl", "quadrupole_coupling_size_MHz": 11.4, "highest_NQR_line_MHz": 5.81}}}, "ground_state": {"method": "r²SCAN+U+rVV10", "program": "dft", "energy_above_hull_meV_per_atom": 14, "magnetic_order": "antiferromagnetic"}, "notes_on_the_results": {"notes": ["By Löwdin's projections, Cl1's p orbital along the axis of Vzz holds 1.94 electrons, and the two across it 1.84 each on average; Cl2's p orbital along the axis of Vzz holds 1.81 electrons, and the two across it 1.90 each on average; Cl3's p orbital along the axis of Vzz holds 1.89 electrons, and the two across it 1.85 each on average. These counts move charge from anions to cations, so they compare only between sites with like neighbours, and to about 0.03 electron. In our tests an imbalance of under 0.2 electron followed the gradient poorly.", "At Mn3, Vzz is under 0.005 in size, and is counted as zero."]}, "run_times": {"this_property": ["r²SCAN+U+rVV10 single point with electric field gradients (30 atoms, 64 k-points, spin-polarised): 42 s on 16 vCPUs (AMD EPYC).", "r²SCAN+U+rVV10 single point (30 atoms, 64 k-points, spin-polarised): 88 s on 16 vCPUs (Intel Xeon).", "Together these used 35 vCPU-minutes."]}}